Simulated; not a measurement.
{"what": "Modifying a surface, as before an etch: 2 N replaced by 3 O, on bare GaN(10-10)", "coverage": "4 exchanges in the cell, which is 4.1 per nm², or 2/3 for each (1×1) cell of the unreconstructed face", "series": "The coverage changes, through 1, 2, 3, 4 and 6 in the cell.", "method": "Plane-wave PAW DFT in our DFT code, with a smooth cutoff centred on 570 eV, a Γ-centred 2×2 mesh, a dipole correction, and Gaussian smearing of 0.02 eV, extrapolated to zero. Slabs and gases were relaxed in r²SCAN+rVV10. RPBE, rev-vdW-DF2 and HSE06 are single points on the r²SCAN+rVV10 structures and lattice, and of those only rev-vdW-DF2 has dispersion. The cell keeps the untreated lattice, so a modified layer can be strained. Energies have no zero-point, thermal or spin–orbit terms, and none is a barrier. Each slab's energy had a search for lower electronic states, spin-polarised ones included (a lighter one in HSE06). Each gas is the lowest of a few shapes, in each functional's own lowest spin, which needn't be the measured ground state.", "starting_surface": "Ga₄₈N₄₈, over 98.6 Å². The slab was cut from the bulk crystal, with 4 bilayers and a bare, relaxed back. The lowest 2 are held.", "search": "Basin hopping with short anneals, on the learned potentials PET-MAD-XS and PET-MAD-S (1.6), which have no spin, tried 14,798 structures, with the added atoms on the surface, in its bonds and beneath it. From the lowest, 200 more were tried on another learned potential. The lowest structures on like materials were also tried here, first on a learned potential. The surface's own atoms could move, but none was added or lost beyond the exchange, which fixes only the net composition. A structure didn't count if a molecule had come off, if two like added atoms had bonded, if one lay among the held atoms, or if it stood over 6 Å above the starting top. DFT calculated 18 of them and relaxed 13, with PET-MAD-S choosing the optimiser's steps. The lowest in this cell needn't be the real surface's form, nor one that it can reach.", "known_errors": "This surface's values haven't been checked against measurements. On elemental metals, r²SCAN+rVV10 overbound 14 measured adatoms by a mean 12% of their bonds (0.41 eV), and RPBE erred by 5%. Against nine measured enthalpies of reactions among main-group gases, the bare electronic energies were off by a mean 2% (0.16 eV) in r²SCAN+rVV10, 8% in RPBE, 5% in rev-vdW-DF2 and 2% in HSE06. Against four of tungsten's fluorides, which also lack spin–orbit coupling, r²SCAN+rVV10 overbound by a mean 7% (0.9 eV). Removal energies haven't been checked against measurements, and aren't etch rates. They can jump by several eV between coverages, with how well the hole heals. Of about 1,600 whose remaining atoms another calculation also reached, a fifth were over 10% lower with the rest in its lowest known form. RPBE's removal energies can be far below the others'. In one test each on Si, TiN and HfO₂, relaxing the slabs in RPBE at its own volume raised them by 1, 5 and 19% (up to 0.65 eV), which closed under a fifth of that difference. A second search, twice as hard and from another seed, ended over 0.05 eV a cell above or below the first in 3 of 78 plain overlayers, and in 33 of 76 rebuilt layers. Those 33 differed by a median 3% of the mean reaction energy (0.04 eV), and four by over 10%. On the same structures and one k-point, VASP differed from our DFT code by a mean 0.7% in both 173 reaction energies (0.01 eV) and 100 removal energies (0.03 eV). Lower structures can still have been missed. A rebuilt layer's shift of levels depends on the structure that its search ended in, which all the methods share. In 76 such layers a second search moved it by a mean 22% (0.24 eV) in r²SCAN+rVV10, and by up to 2 eV, with a change of sign. It moved 78 plain overlayers' shifts by a mean 4%, and seven of those by 0.05 to 0.5 eV.", "lowest_structure_in_r²SCAN+rVV10": "Back bonds broken in the cell, besides those of the atoms that were exchanged: 0. Added atoms that lie beneath a neighbour: 4. Atoms other than H, N, O, S and halogens that lie over 1.2 Å from the starting places that they best match: 2 Ga (up to 1.3 Å).", "reaction_energies_eV (negative is downhill)": [{"reaction": "2 N(surface) + 3 H₂O(g) → 3 O(surface) + 2 NH₃(g)", "mean_from_the_starting_surface": {"r²SCAN+rVV10": -3.02, "RPBE": -2.56, "rev-vdW-DF2": -2.74, "HSE06": -2.69}, "methods_on_its_sign": "they agree", "mean_from_3_to_4_in_the_cell": {"r²SCAN+rVV10": -2.79, "RPBE": -2.3, "rev-vdW-DF2": -2.4, "HSE06": -2.54}}, {"reaction": "2 N(surface) + 3/2 O₂(g) → 3 O(surface) + N₂(g)", "mean_from_the_starting_surface": {"r²SCAN+rVV10": -8.48, "RPBE": -8.04, "rev-vdW-DF2": -8.33, "HSE06": -8.32}, "methods_on_its_sign": "they agree"}], "the_modified_layer": {"about": "All in r²SCAN+rVV10, as means over each group. For the surface's own atoms, two numbers are the values before and after the modification. Bonds are judged by distance. A back bond joins two of the starting surface's atoms, other than H and terminal groups, and counts as broken once it's 25% longer or another atom has gone into it. ICOHP (more negative for a stronger covalent bond, and not a bond energy) and the bond order ICOBI come from our DFT code's own, still provisional projection, and compare only between bonds of the same elements. Bader's charges are left out where their basins are in doubt. Löwdin's depend on the projection, and show only trends.", "added_atoms": [{"atoms": "4 O, bonded to 3 Ga", "height_over_those_Å": 0.34, "Bader_charge_e": -1.33, "Löwdin_charge_e": -0.71, "O–Ga": {"length_Å": 1.898, "ICOHP_eV": -5.48, "ICOBI": 0.57}}, {"atoms": "4 O, bonded to 3 Ga, with at least one of those over 0.6 Å above it", "height_over_those_Å": 0.03, "Bader_charge_e": -1.35, "Löwdin_charge_e": -0.72, "O–Ga": {"length_Å": 1.887, "ICOHP_eV": -5.45, "ICOBI": 0.55}}, {"atoms": "4 O, bonded to 2 Ga", "height_over_those_Å": 0.86, "Bader_charge_e": -1.24, "Löwdin_charge_e": -0.73, "O–Ga": {"length_Å": 1.819, "ICOHP_eV": -7.19, "ICOBI": 0.83}}], "lowest_and_highest_added_atom_over_the_starting_top_Å": [-1.16, 1.43], "mean_distance_to_the_nearest_like_added_atom_Å": {"O": 2.78}, "the_surface's_atoms": [{"atoms": "4 Ga, bonded to 1 O of the added atoms", "rise_Å": -0.04, "Bader_charge_e": [1.65, 1.73], "change_of_Löwdin_charge_e": 0.08, "back_bonds_an_atom": {"before": 4.0, "kept": 3.0, "lost_in_the_exchange": 1.0}, "kept_back_bonds": {"to": "N", "length_Å": [1.931, 1.927], "ICOHP_eV": [-5.91, -5.86], "ICOBI": [0.691, 0.68]}}, {"atoms": "8 Ga, bonded to 2 O of the added atoms", "rise_Å": 0.25, "Bader_charge_e": [1.65, 1.8], "change_of_Löwdin_charge_e": 0.15, "back_bonds_an_atom": {"before": 3.8, "kept": 1.8, "lost_in_the_exchange": 2.0}, "kept_back_bonds": {"to": "N", "length_Å": [1.943, 1.912], "ICOHP_eV": [-5.7, -6.12], "ICOBI": [0.686, 0.729]}}, {"atoms": "4 Ga, bonded to 3 O of the added atoms", "rise_Å": 0.41, "Bader_charge_e": [1.55, 1.84], "change_of_Löwdin_charge_e": 0.17, "back_bonds_an_atom": {"before": 3.0, "kept": 1.0, "lost_in_the_exchange": 2.0}, "kept_back_bonds": {"to": "N", "length_Å": [1.896, 2.033], "ICOHP_eV": [-6.12, -5.31], "ICOBI": [0.743, 0.69]}}], "broken_back_bonds_in_the_cell": 0}, "levels_eV": {"about": "The edges are the highest filled and lowest empty levels on the mesh, from the vacuum over the top face. The whole slab's are often states of its untreated back, so the upper half's take only levels with a third or more of their weight above about the starting slab's middle, and can jump by 1 eV or more as a level crosses that share. They are a thin slab's, which may be surface states, and aren't the bulk's ionisation energy or electron affinity.", "edges": {"r²SCAN+rVV10": {"before": {"whole_slab": [-5.87, -3.91], "upper_half": [-5.87, -3.91]}, "after": {"whole_slab": [-6.96, -5.1], "upper_half": [-6.96, -5.1]}}, "HSE06": {"before": {"whole_slab": [-6.27, -3.46], "upper_half": [-6.27, -3.46]}, "after": {"whole_slab": [-7.56, -4.77], "upper_half": [-7.56, -4.77]}}}, "rise_of_the_vacuum_level_over_the_held_atoms'_potential": {"r²SCAN+rVV10": 1.23, "RPBE": 1.21, "rev-vdW-DF2": 1.17, "HSE06": 1.37}}, "other_structures": {"others_that_r²SCAN+rVV10_relaxed_to_within_0.01_to_0.2_eV_a_cell": 3, "some_with_other_sites_or_bonds (which needn't be the next lowest)": [{"r²SCAN+rVV10_energy_above_this_one_eV_a_cell": 0.11, "added_atoms": "6 O bonded to 3 Ga, with at least one of those over 0.6 Å above it; 4 O bonded to 2 Ga; 2 O bonded to 3 Ga. Broken bonds of the surface's own: 0."}, {"r²SCAN+rVV10_energy_above_this_one_eV_a_cell": 2.31, "added_atoms": "8 O bonded to 3 Ga; 4 O bonded to 2 Ga. Broken bonds of the surface's own: 0."}]}, "structure": {"about": "Relaxed in r²SCAN+rVV10, in Cartesian Å, and without its 48 deepest atoms.", "cell": [[10.845, 0.0, 0.0], [-4.937, 9.095, 0.0], [0.0, 0.0, 29.0]], "added": ["O 7.11 6.69 12.56", "O 1.68 3.74 12.56", "O -0.79 8.29 12.56", "O 9.58 2.14 12.56", "O 4.52 1.66 10.95", "O 4.84 7.73 10.95", "O 7.31 3.18 10.95", "O 2.05 6.21 10.95", "O 2.16 3.22 9.98", "O 9.76 1.46 9.98", "O -0.31 7.77 9.98", "O 7.29 6.01 9.98"], "others": ["Ga -0.05 3.43 12.12", "Ga -2.52 7.98 12.12", "Ga 0.29 9.02 11.29", "Ga 2.76 4.47 11.29", "Ga 8.38 1.64 11.29", "Ga 5.92 6.18 11.29", "N 1.67 0.25 11.10", "N -0.80 4.80 11.10", "N 7.10 0.23 10.57", "N 4.63 4.78 10.57", "Ga 5.56 3.08 10.29", "Ga 3.09 7.63 10.29", "Ga -2.40 4.54 10.24", "Ga -4.87 9.09 10.24", "Ga 0.29 6.00 10.24", "Ga 2.76 1.45 10.24", "Ga 6.81 0.78 8.51", "Ga 4.34 5.33 8.51", "N 5.87 2.50 8.45", "N 3.40 7.05 8.45", "N 8.68 3.97 8.37", "N 3.11 0.95 8.37", "N 0.64 5.49 8.37", "N 6.21 8.52 8.37", "Ga 9.59 2.27 8.31", "Ga 1.57 3.81 8.31", "Ga 7.12 6.82 8.31", "Ga -0.90 8.35 8.31", "Ga 6.96 3.80 7.50", "Ga 1.72 6.84 7.50", "Ga 4.19 2.29 7.50", "Ga 4.50 8.35 7.50", "Ga -1.07 5.30 7.49", "Ga 1.40 0.75 7.49", "N 8.47 0.94 7.48", "N 6.00 5.49 7.48", "N 0.83 8.57 7.48", "N 3.30 4.03 7.48", "N 0.47 2.46 7.47", "N -2.00 7.01 7.47"]}, "run_times": ["r²SCAN+rVV10 relaxation of the starting surface in our DFT code, with other functionals' single points (96 atoms): 776 s on 16 vCPUs (AMD EPYC).", "r²SCAN+rVV10 relaxations of a gas in our DFT code, with other functionals' single points, 4 runs (2 to 4 atoms): 56 to 800 s each on 8 vCPUs (AMD EPYC).", "relaxations with the treatment undone, on the learned potential PET-MAD-S (1.6): 113 s on 16 vCPUs (AMD EPYC).", "HSE06 single points in our DFT code, from r²SCAN+rVV10's states, 2 runs (96 to 100 atoms): 29 to 39 s each on one H100.", "basin hopping on the learned potentials PET-MAD-XS and PET-MAD-S (1.6), 2 runs (100 atoms): 1,433 to 2,690 s each on 16 vCPUs (Intel Xeon).", "random changes to structures, with no calculation: 7 s on 4 vCPUs (Intel Xeon).", "relaxations with a learned potential, and not DFT, 2 runs (100 atoms): 1 to 21 s each on one shared H100.", "r²SCAN+rVV10 relaxations of a coverage's candidates in our DFT code, with other functionals' single points (100 atoms): 3,262 s on 16 vCPUs (Intel Xeon)."]}